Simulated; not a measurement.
{"property": "segregation of a dopant, solute or vacancy to a planar fault", "host": "Ru", "host_structure": "hcp", "fault": "I2 stacking fault on (0 0 0 1)", "guest": "Si on a site of Ru", "series": ["Guests on sites of Ru at the I2 stacking fault on (0 0 0 1) in hcp Ru"], "definition": "A segregation energy is that of the cell with the guest at a site, less that with it at the reference, 11.8 Å from the fault's middle. A negative one means that the fault binds the guest.", "method": "r²SCAN, with plane waves and PAW, in a fixed periodic cell of 144 sites, in which the faults lie 26 Å apart and the guest 9.4 Å from its images. The learned potential PET-MAD, which knows no charge, relaxed 15 starts, with the guest or its neighbours pushed off each site. r²SCAN relaxed every atom, from each ideal site, keeping each start's symmetry. The plane waves faded out smoothly about a cutoff of 450 eV, with Gaussian smearing of 0.2 eV, and energies are taken to zero width. It was relaxed on 4×4×1 k-points, and its energy is on 7×7×2. The DFT code's search for lower electronic states ran on each final structure, on the coarser mesh, and included magnetic ones. PBEsol and RPBE repeated the main sites as single points on r²SCAN's structures, at 360 and 360 eV. The structures were scaled by 0.996 for PBEsol and 1.011 for RPBE, which brings the pure host to that functional's own volume. There is no spin–orbit coupling, and no vibration or temperature. Neighbours are listed out to 3.22 Å, or to 1.22 times the nearest one's distance if that is more.", "known_errors": "No segregation energy has been checked directly. The changes that they imply in an intrinsic fault's energy missed their check against four measured alloys of Cu and Ag, with 5 to 10% of solute: all fell, as measured, but the median error was 75% (8 mJ/m²), and the three of Cu fell too far. Wider or longer cells, or denser k-meshes, moved the energies of ten substitutional solutes in nonmagnetic elemental metals by 0.005 eV (5%) on average, and at most by 0.02. Larger cells weren't tried in compounds. A search with three times the starts and no symmetry changed one of 13 cases drawn at random, none of them an interstitial, by over 0.01 eV. That was Ni in TiN, by 0.06, which can leave its site in several directions. A metal's expansion is an estimate, corrected by the finer mesh's stress and a guessed stiffness, and can differ by 0.05 Å from its relaxed structure's.", "segregation_energy_on_the_site_nearest_the_fault's_middle_eV": {"r2SCAN": -0.342, "PBEsol": -0.348, "RPBE": -0.317}, "sites": [{"height_ang": -1.11, "segregation_energy_eV": {"r2SCAN": -0.342, "PBEsol": -0.348, "RPBE": -0.317}, "r2SCAN": {"without_the_guest": {"stacking": "cubic", "neighbours_ang": "3 Ru at 2.643, 6 Ru at 2.704, 3 Ru at 2.720", "bader_charge_e": -0.01}, "neighbours_ang": "5 Ru at 2.676, 1 Ru at 2.689, 2 Ru at 2.733, 2 Ru at 2.741, 2 Ru at 2.748", "move_off_the_site_ang": 0.06, "bader_charge_e": 0.26, "segregation_on_the_coarser_mesh_eV": -0.284}}, {"height_ang": -3.25, "segregation_energy_eV": {"r2SCAN": -0.131, "PBEsol": -0.13, "RPBE": -0.119}, "r2SCAN": {"without_the_guest": {"stacking": "hexagonal", "neighbours_ang": "3 Ru at 2.627, 3 Ru at 2.643, 6 Ru at 2.704", "bader_charge_e": 0.01}, "neighbours_ang": "1 Ru at 2.639, 2 Ru at 2.645, 3 Ru at 2.666, 4 Ru at 2.699, 2 Ru at 2.703", "move_off_the_site_ang": 0.05, "bader_charge_e": 0.33, "segregation_on_the_coarser_mesh_eV": -0.134}}, {"height_ang": -5.36, "segregation_energy_eV": {"r2SCAN": 0.04}, "r2SCAN": {"without_the_guest": {"stacking": "hexagonal", "neighbours_ang": "3 Ru at 2.627, 3 Ru at 2.648, 6 Ru at 2.704", "bader_charge_e": 0.0}, "neighbours_ang": "6 Ru at 2.634, 2 Ru at 2.701, 4 Ru at 2.710", "move_off_the_site_ang": 0.02, "bader_charge_e": 0.36, "segregation_on_the_coarser_mesh_eV": 0.035}}, {"height_ang": -9.63, "segregation_energy_eV": {"r2SCAN": -0.016}, "r2SCAN": {"without_the_guest": {"stacking": "hexagonal", "neighbours_ang": "6 Ru at 2.643, 6 Ru at 2.704", "bader_charge_e": 0.0}, "neighbours_ang": "6 Ru at 2.642, 2 Ru at 2.704, 4 Ru at 2.710", "move_off_the_site_ang": 0.01, "bader_charge_e": 0.34, "segregation_on_the_coarser_mesh_eV": -0.013}}, {"height_ang": -11.76, "role": "the reference", "stands_at_eV": 0.0, "r2SCAN": {"without_the_guest": {"stacking": "hexagonal", "neighbours_ang": "6 Ru at 2.641, 6 Ru at 2.704", "bader_charge_e": 0.0}, "neighbours_ang": "3 Ru at 2.634, 3 Ru at 2.646, 2 Ru at 2.701, 4 Ru at 2.710", "move_off_the_site_ang": 0.01, "bader_charge_e": 0.34}}], "change_in_the_fault's_energy_for_each_percent_of_those_sites_mJ_per_m2": {"about": "It's an estimate for dilute guests spread at random, with no segregation. One part sums the energies on the 6 atomic planes of Ru nearest the fault, and is uncertain by about 2.4, from the reference alone. The other is from the fault's own stress, as each per cent changes the lattice by −0.023%, taken as alike along all axes.", "r2SCAN": -22.7, "its_parts": {"from_the_sites": -21.9}}, "relaxation_volume_at_the_reference_from_the_cell's_pressure_r2SCAN_ang3": -0.9, "clean_fault_r2SCAN": {"energy_mJ_per_m2": 661, "expansion_along_the_normal_ang": 0.08, "volume_for_each_site_ang3": 13.54}, "perfect_crystal_r2SCAN": {"space_group": "P6_3/mmc (194)", "unstrained_cell_to_which_the_indices_refer": {"a_ang": 2.704, "b_ang": 2.704, "c_ang": 4.263, "alpha": 90.0, "beta": 90.0, "gamma": 120.0}, "bulk_modulus_at_fixed_shape_and_sites_GPa": 338}, "structures_r2SCAN": {"about": "The atoms are those nearest the guest, in Å from it, with z along the fault's normal.", "cell_ang": [[8.113, -4.684, 0.0], [0.0, 9.368, 0.0], [-1.352, -0.781, 25.654]], "at_a_height_of_-1.11_ang": ["Si 0.000 0.000 0.000", "Ru -1.335 -0.771 -2.183", "Ru 0.002 1.547 -2.183", "Ru 1.341 -0.772 -2.183", "Ru 0.009 -1.578 2.163", "Ru -1.362 0.797 2.163", "Ru 1.381 0.797 2.165", "Ru 1.355 2.373 -0.052", "Ru 2.733 -0.013 -0.052", "Ru 1.373 -2.372 -0.054", "Ru -1.368 2.375 -0.054", "Ru -1.384 -2.374 -0.052", "Ru -2.748 -0.012 -0.052", "Ru -2.689 -1.552 2.164", "Ru 2.710 -1.554 2.162", "Ru 0.009 3.124 2.162", "Ru 0.004 -3.116 -2.187", "Ru -2.696 1.561 -2.187", "Ru 2.704 1.561 -2.189", "Ru 0.002 0.001 -4.298", "Ru -1.348 -0.778 4.298", "Ru 0.002 1.560 4.298", "Ru 1.352 -0.778 4.298", "Ru -1.324 -3.885 2.170", "Ru -4.027 0.796 2.170", "Ru 1.347 -3.890 2.168", "Ru -2.695 3.111 2.168", "Ru -0.006 4.676 -0.062", "Ru 4.047 -2.343 -0.062", "Ru 4.053 2.340 -0.062"], "at_the_reference": ["Si 0.000 0.000 0.000", "Ru 0.004 -1.549 2.130", "Ru -1.339 0.779 2.130", "Ru 1.347 0.778 2.127", "Ru 1.342 0.775 -2.143", "Ru 0.001 -1.549 -2.145", "Ru -1.341 0.776 -2.145", "Ru -1.361 -2.334 -0.008", "Ru -2.701 -0.012 -0.008", "Ru 1.371 -2.335 -0.008", "Ru -1.337 2.355 -0.008", "Ru 1.345 2.355 -0.008", "Ru 2.712 -0.013 -0.008", "Ru -2.706 -1.562 2.122", "Ru 2.711 -1.562 2.123", "Ru 0.002 3.129 2.123", "Ru 2.706 -1.564 -2.138", "Ru -0.001 3.126 -2.138", "Ru -2.708 -1.563 -2.138", "Ru 0.005 0.003 4.235", "Ru 0.000 0.000 -4.248", "Ru -1.347 -3.901 2.121", "Ru -4.052 0.783 2.121", "Ru 1.354 -3.901 2.122", "Ru -2.702 3.124 2.122", "Ru 2.704 3.122 -2.137", "Ru 4.056 0.781 -2.137", "Ru 1.352 -3.904 -2.137", "Ru -2.705 3.123 -2.137", "Ru 0.005 -4.678 -0.008"]}, "run_times": ["r²SCAN relaxation of the perfect crystal, in the DFT code (2 atoms): 19 s on 8 vCPUs (AMD EPYC).", "r²SCAN relaxation of a fault, with single points of it and of the perfect crystal, in the DFT code (12 atoms): 246 s on 16 vCPUs (AMD EPYC).", "a search of a guest's sites and forms on the learned potential PET-MAD (144 atoms): 43 s on 16 vCPUs (Intel Xeon).", "r²SCAN runs of the wide cell without a guest, in the DFT code, 2 runs (144 atoms): 119 to 395 s each on 16 vCPUs (AMD EPYC).", "r²SCAN relaxation and single point of a guest at one site, in the DFT code, 5 runs (144 atoms): 1,900 to 2,507 s each on 16 vCPUs (AMD EPYC).", "PBEsol search for the perfect crystal's volume, in the DFT code (2 atoms): 7 s on 8 vCPUs (AMD EPYC).", "PBEsol single points on r²SCAN's structures, in the DFT code, 3 runs (144 atoms): 467 to 498 s each on 16 vCPUs (AMD EPYC).", "RPBE search for the perfect crystal's volume, in the DFT code (2 atoms): 9 s on 8 vCPUs (AMD EPYC).", "RPBE single points on r²SCAN's structures, in the DFT code, 3 runs (144 atoms): 562 to 651 s each on 16 vCPUs (AMD EPYC)."]}